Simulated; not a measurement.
{"formula": "Ba3CaGe2", "space_group": "Ibam", "property": "orbital make-up of the electronic states", "method": {"name": "r²SCAN, with Löwdin's projections of the states", "program": "our DFT code", "known_error": "In our tests on 61 crystals, our DFT code and VASP agreed within 0.05 eV on a centre and 1 point on a share nine times in ten, but another choice of orbitals often changes a share by 10 to 60% of itself, and typically moves a centre by 0.1 eV, or by 0.3 for an early metal's d and 0.7 for a metal's p."}, "notes": ["Our DFT code projects the states on free atoms' orbitals, made orthogonal by Löwdin's method, and our own script averages over energy, so counts and shares are approximate.", "A shell's centre is the mean energy of the middle 80% of its filled states, over all its element's atoms, and its marks are the means around their 10% and 90% points. Its count includes its share of the bonds, so a formally empty shell has one too.", "Energies are from the valence-band top, and states are counted down to −17 eV. A shell may have gaps between its marks, so its centre is a mean and needn't be a level. Weight in a distant band can pull a mark far out, and the centre too.", "The shares of the highest filled and the lowest empty state are means over any states that are degenerate with them. Those within 0.3 eV can differ, since a flatter band nearby can outweigh that state.", "The rest of the states lies in shells that aren't named, such as most elements' outer s, or in no orbital, as between the atoms. Most metals' empty p shells aren't projected on, so their neighbours' counts and shares take in part of that weight.", "The empty d shells of Ba and Ca are projected on for the shares, and not for the counts.", "The d shells of Ba and Ca are wide enough to take in part of the neighbours' states, so their weight in the filled states can be too high.", "These states are calculated without spin–orbit coupling, which would split Ba 5p."], "caution": "The crystal's structure or ground state is in some doubt; see the notes after the results.", "structure": {"cell": {"a": 7.748, "b": 16.053, "c": 7.319}, "sites": [["Ba", "4a", 0, 0, 0.25], ["Ba", "8j", 0.2017, 0.3126, 0], ["Ca", "4b", 0.5, 0, 0.25], ["Ge", "8j", 0.2223, 0.6128, 0]], "relaxed_in": "r²SCAN", "starting_structure": "a calculated one from the Alexandria database"}, "values": {"filled_shells": {"Ba 5p": {"electrons_per_atom": 6.0, "centre_eV": -14.2, "lower_mark_eV": -14.5, "upper_mark_eV": -13.7}, "Ge 4s": {"electrons_per_atom": 1.7, "centre_eV": -7.26, "lower_mark_eV": -7.5, "upper_mark_eV": -6.9}, "Ge 4p": {"electrons_per_atom": 4.4, "centre_eV": -1.04, "lower_mark_eV": -1.9, "upper_mark_eV": -0.5}}, "shares_within_0.3_eV_of_the_valence_band_top_percent": {"Ge 4p": 68, "Ba 5d": 24, "Ca 3d": 2, "the rest": 5}, "shares_within_0.3_eV_of_the_conduction_band_bottom_percent": {"Ba 5d": 83, "Ge 4p": 11, "Ca 3d": 3, "the rest": 4}, "shares_of_the_highest_filled_state_percent": {"Ge 4p": 74, "Ba 5d": 22, "the rest": 4}, "shares_of_the_lowest_empty_state_percent": {"Ba 5d": 92, "Ca 3d": 4, "the rest": 4}}, "ground_state": {"method": "r²SCAN", "program": "our DFT code", "energy_above_hull_meV_per_atom": 43, "magnetic_order": "none"}, "notes_on_the_results": {"notes": ["The highest energy at which Ba 5p holds most of the states is −13.39 eV, and the next band begins 5.60 eV above that.", "The remaining notes are on the crystal's structure and ground state.", "In r²SCAN, a gap as narrow as this crystal's is often half the real one, or less."]}, "run_times": {"this_property": ["Our DFT code, r²SCAN single point with density of states, 2 runs (12 atoms, 5×5×5 k-mesh, 9×9×9 k-mesh for the density of states): 39 to 47 s each on 16 vCPUs (AMD EPYC).", "Of these, the runs added for the analysis of the shells (methods run: r²SCAN) used 10 vCPU-minutes.", "Of these, the runs added for the analysis of the band edges (methods run: r²SCAN) used 13 vCPU-minutes.", "A calculation may also rest on runs that weren't added for it."]}}